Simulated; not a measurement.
{"formula": "HgVSbCl6", "space_group": "P312", "property": "Bader charges", "method": {"name": "r²SCAN+U+rVV10 (U = 1 eV on V), with Bader's analysis of the density", "program": "our DFT code", "known_error": "In our tests on over 100 crystals, our DFT code's and VASP's mean charges of an element differed by 0.01 e in the median, and by about 0.3 e at most, in perchlorates, where our DFT code's match a calculation with all the electrons."}, "notes": ["A Bader charge is not an oxidation state: in a salt it's usually smaller, and in an alloy it also counts how the atoms share the space.", "Our own script averages the atoms' charges, and gives any maximum of the density on a bond between two like atoms of a non-metal or metalloid to those atoms.", "The values leave out spin–orbit coupling.", "The remaining notes are on the crystal's structure and ground state.", "In our tests on five chlorides and bromides, the gap in r²SCAN with a U was up to 1.5 eV too narrow.", "r²SCAN+U+rVV10 can choose the wrong magnetic order, or give one to a crystal that really has none."], "caution": "The crystal's structure or ground state is in some doubt; see the notes after the results.", "structure": {"cell": {"a": 6.466, "c": 8.277}, "sites": [["Hg", "1a", 0, 0, 0], ["V", "1d", "1/3", "2/3", 0.5], ["Sb", "1f", "2/3", "1/3", 0.5], ["Cl", "6l", 0.0295, 0.3678, 0.6696]], "relaxed_in": "r²SCAN+U+rVV10 (U = 1 eV on V)", "starting_structure": "a calculated one from the Alexandria database"}, "values": {"mean_charges_e": {"Hg": 0.06, "V": 1.75, "Sb": 1.71, "Cl": -0.59}, "mean_basin_volumes_Å3": {"Hg": 45.1, "V": 9.4, "Sb": 18.4, "Cl": 30.5}}, "ground_state": {"method": "r²SCAN+U+rVV10", "program": "our DFT code", "energy_above_hull_meV_per_atom": 150, "magnetic_order": "ferromagnetic", "kind_of_order_is_decided_in_this_method": false}, "notes_on_the_results": {"notes": ["The basins leave out 15% of the cell, where the density is under 0.001 electrons per bohr³.", "The remaining notes are on the crystal's structure and ground state.", "The crystal's strongest bonds, judged by their lengths, formed layers before its relaxation, and now form a three-dimensional network.", "The magnetic order is undecided, since the lowest states are too close to rank with confidence."]}, "run_times": {"this_property": ["Our DFT code, r²SCAN+U+rVV10 single point with Bader charges (9 atoms, 150 k-points, spin-polarised): 2.2 min on 4 vCPUs (Intel Xeon)."]}}